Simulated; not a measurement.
{"formula": "CaMn(PO4)2", "space_group": "C2/m", "property": "electronic permittivity and Born charges", "method": {"name": "HSE06 perturbation theory, with the ions held, on the structure from r²SCAN+U (U = 1.7 eV on Mn), in its magnetic order and averaged over that order's domains", "program": "dft", "known_error": "In our tests of HSE06 on 15 magnetic insulators, beside four in which it gave no value or didn't finish, the electronic permittivity was typically 6% from the measured one, and no crystal's mean error was much over 10%, except in two compounds of Eu, whose values were 20 and 51% too high."}, "notes": ["The indices and the reflectance, at normal incidence, hold well below the gap and above the vibrations, and the polarisability is by Clausius and Mossotti's relation. A single permittivity is a mean over directions, and the single index and the reflectance follow from the mean electronic permittivity. The principal indices are listed lowest first, and the birefringence is their spread.", "Tensors have x along a and y in the plane of a and b, and a Born tensor is that of the atom at its site's listed position, with a row for each direction of the field. An element's sites are numbered in the structure's order.", "The structure's stability wasn't tested in HSE06.", "The remaining notes are on the crystal's structure and ground state.", "In our tests on oxides, the gap in r²SCAN with a U missed measured ones by 0.5 eV on average, and was about as often too wide as too narrow.", "r²SCAN+U can choose the wrong magnetic order, or give one to a crystal that really has none."], "values": {"electronic_permittivity": 3.61, "refractive_index": 1.9, "principal_refractive_indices": [1.823, 1.92, 1.952], "birefringence": 0.13, "reflectance_below_the_gap": 0.096, "electronic_polarisability_Å3_per_formula_unit": 15.4, "electronic_permittivity_tensor": [[3.65, 0, -0.11], [0, 3.81, 0], [-0.11, 0, 3.36]], "born_charges_e": [{"site": "Ca", "mean": 2.62, "tensor": [[2.44, 0, 0.01], [0, 2.08, 0], [-0.38, 0, 3.35]]}, {"site": "Mn", "mean": 4.3, "tensor": [[5.02, 0, -0.56], [0, 4.67, 0], [0.51, 0, 3.22]]}, {"site": "P", "mean": 4.32, "tensor": [[4.46, 0, 1.34], [0, 5.21, 0], [-0.71, 0, 3.31]]}, {"site": "O1", "mean": -1.91, "tensor": [[-3.41, 0, -1.6], [0, -1.0, 0], [-0.7, 0, -1.31]]}, {"site": "O2", "mean": -1.82, "tensor": [[-1.79, 0, 0.22], [0, -1.49, 0], [0.71, 0, -2.18]]}, {"site": "O3", "mean": -2.03, "tensor": [[-1.49, -0.98, 0.16], [-1.01, -3.04, 0.75], [0.31, 0.64, -1.55]]}]}, "structure": {"cell": {"a": 7.771, "b": 5.142, "c": 6.946, "beta": 92.45}, "sites": [["Ca", "2a", 0, 0, 0], ["Mn", "2c", 0, 0, 0.5], ["P", "4i", 0.3637, 0, 0.7163], ["O", "4i", 0.2356, 0, 0.5435], ["O", "4i", 0.2932, 0, 0.9141], ["O", "8j", 0.0201, 0.2528, 0.3003]], "relaxed_in": "r²SCAN+U (U = 1.7 eV on Mn)", "starting_structure": "a calculated one from the Open Quantum Materials Database"}, "ground_state": {"method": "r²SCAN+U", "program": "dft", "energy_above_hull_meV_per_atom": 0, "magnetic_order": "antiferromagnetic"}, "run_times": {"this_property": ["HSE06 single point (24 atoms, 16 k-points, spin-polarised): 34 s on 16 vCPUs (AMD EPYC).", "HSE06 DFPT permittivity and Born charges with their ground state (24 atoms, 16 k-points, further k-points of its own for the field's response, spin-polarised): 4.3 min on 32 vCPUs (AMD EPYC).", "Together these used 2.5 vCPU-hours."]}}